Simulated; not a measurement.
{"material": "amorphous Sn₆₀In₂₆Ga₁₄ oxide", "nominal_atomic_percent": {"Ga": 5.0, "In": 9.29, "O": 64.29, "Sn": 21.43}, "how_its_cells_were_made": "The learned potential PET-MAD-S 1.6 cooled 6 melts of about 98 atoms (starting temperature 3400 to 3700 K) at 76 to 81 K/ps, with its pressure corrected to DFT's, to 45% of their starting temperature, and then to 300 K in a few ps. VASP, in r²SCAN+rVV10 without spin, then relaxed each glass's atoms and volume at 0 K. Springs kept the hot anions from pairing. So fast a quench leaves more disorder than a real glass has, and the composition may really crystallise or unmix.", "cell": "Number 3 of 6. One cell's values scatter about the glass's.", "atoms_in_the_cell": {"Ga": 5, "In": 9, "O": 63, "Sn": 21}, "structure": {"method": "A learned potential's quench, last relaxed in r²SCAN+rVV10 by our DFT code.", "cubic_cell_side_angstrom": 10.785, "positions_angstrom": {"Ga": [[1.34, 10.67, 4.55], [10.23, 7.64, 9.4], [3.88, 1.46, 5.2], [2.17, 2.25, 9.98], [1.04, 5.15, 8.22]], "In": [[9.36, 9.42, 6.7], [3.61, 3.97, 2.44], [4.12, 4.21, 6.9], [9.75, 6.62, 3.49], [7.68, 9.02, 4.06], [5.99, 1.4, 2.8], [4.32, 0.92, 8.44], [1.94, 7.77, 2.28], [6.62, 6.8, 9.24]], "O": [[2.13, 3.54, 5.91], [5.21, 5.33, 2.87], [8.47, 7.39, 10.1], [6.23, 10.68, 7.76], [6.24, 5.51, 0.13], [8.17, 4.18, 5.96], [5.15, 10.78, 5.31], [6.73, 10.25, 2.72], [8.02, 10.44, 5.57], [1.46, 4.22, 2.6], [2.42, 2.15, 1.23], [1.8, 8.13, 8.64], [5.81, 1.6, 9.81], [2.43, 8.95, 0.59], [2.95, 0.49, 10.08], [7.69, 6.08, 3.88], [10.16, 1.82, 5.98], [4.1, 7.93, 2.72], [7.75, 2.02, 7.74], [10.23, 4.62, 4.31], [2.36, 0.74, 5.97], [5.43, 5.58, 5.84], [5.09, 9.36, 10.47], [3.43, 7.92, 5.8], [10.66, 3.76, 7.82], [9.13, 10.45, 8.54], [3.81, 9.75, 7.86], [7.9, 5.73, 7.89], [8.7, 5.01, 1.66], [7.47, 10.05, 0.13], [3.23, 5.23, 4.29], [0.71, 1.4, 8.91], [10.39, 9.07, 10.63], [8.76, 7.71, 5.43], [0.16, 5.97, 9.65], [9.26, 8.62, 2.73], [4.22, 3.77, 0.41], [0.91, 6.02, 6.51], [5.19, 4.42, 8.75], [1.09, 1.56, 3.89], [6.87, 7.77, 1.69], [0.06, 6.78, 1.61], [10.33, 7.93, 7.64], [1.86, 4.11, 9.99], [10.66, 3.39, 0.58], [4.4, 0.15, 1.97], [6.75, 2.85, 1.42], [0.55, 9.5, 5.75], [1.92, 9.83, 3.04], [8.01, 3.77, 9.85], [2.86, 5.44, 8.05], [2.9, 2.46, 8.19], [4.98, 2.25, 6.55], [2.64, 6.06, 0.83], [5.96, 8.07, 4.85], [8.87, 1.43, 10.55], [6.48, 7.83, 7.38], [4.32, 2.37, 3.67], [1.03, 6.99, 4.1], [9.41, 2.35, 2.73], [4.49, 7.04, 9.49], [7.27, 2.07, 4.46], [0.48, 0.55, 1.04]], "Sn": [[5.36, 9.19, 1.63], [5.11, 9.04, 6.5], [6.02, 3.52, 10.35], [7.35, 6.29, 5.98], [8.71, 3.14, 0.92], [1.1, 2.16, 6.98], [6.91, 5.76, 2.01], [3.63, 5.3, 9.95], [2.52, 0.06, 1.3], [10.4, 0.22, 10.04], [8.6, 8.65, 0.86], [4.54, 6.71, 4.32], [9.13, 2.95, 4.66], [1.33, 5.05, 4.75], [0.63, 2.33, 2.19], [1.49, 7.93, 6.67], [6.76, 1.14, 6.18], [3.41, 8.75, 9.62], [0.8, 5.2, 0.68], [7.44, 0.49, 9.34], [8.63, 3.84, 7.91]]}}, "density": {"method": "The volume that VASP's r²SCAN+rVV10 gave after the learned potential's quench.", "known_error": "It was 4% from the measured density (root mean square) in 45 oxide glasses and dense films.", "g_per_cm3": 6.46}, "thermal_conductivity": {"method": "Calculated by the harmonic theory of Allen and Feldman, in r²SCAN+rVV10 without spin, by our plane-wave PAW DFT code. That relaxed the cell's atoms again at its volume, to 0.003 eV/Å, and found its force constants by perturbation theory, at 500 eV and Γ. They were interpolated to 4×4×4 wavevectors, with the long-ranged forces of the Born charges. A mode's diffusivity sums its couplings to the others by the heat flux, and we gave that sum's delta function a Gaussian's standard deviation of 1.1 meV, which is four spacings of the lower half of the modes. The modes have Bose–Einstein statistics, and the structure is frozen at every temperature. Anharmonicity, the long free paths of sound waves, any electrons' heat and a film's interfaces are left out.", "known_error": "It usually reads low, and it failed its check on films. For about 55 bulk oxide glasses at room temperature, it gave a median 0.8 of the measured value, and 0.65 to 1.1 for eight in ten. About a quarter of those were measured as diffusivities, which we multiplied by our own heat capacities. For 19 oxide and nitride films the median was 0.8 too, but that range was 0.5 to 1.6, and it predicted the changes between one laboratory's films no better than assuming none. In–Zn and In–Ga–Zn oxides read 0.45 to 0.75, and no oxide of Hf or Zr could be checked. Other temperatures are nearly unchecked, and the cold values can be much lower still, as Si₃N₄'s was at 100 K.", "at_300_k_w_per_m_k": 0.81, "along_x_y_and_z_at_300_k_w_per_m_k": [0.818, 0.786, 0.825], "by_temperature_w_per_m_k": {"100 K": 0.449, "150 K": 0.591, "200 K": 0.69, "250 K": 0.76, "300 K": 0.81, "400 K": 0.871, "500 K": 0.905, "600 K": 0.925}}, "dielectric_response": {"method": "Perturbation theory in r²SCAN+rVV10 by our DFT code, on a shifted 2×2×2 mesh, with the ions' part from the harmonic modes at Γ. One soft mode can dominate that part in a cell.", "known_error": "These weren't themselves checked against measurements. In 356 oxide cells both constants were a median 2% above those of a method in VASP, whose static constant erred by about 25% against measured oxides. That one was 1.6 to 1.8 times too high for five of nine films with much La or Zr, and only 0.4 to 0.6 of the four highest measured constants, those of Nb₂O₅, SrTa₂O₆, LaLuO₃ and a bismuth borate.", "electronic_dielectric_constant": 4.24, "static_dielectric_constant": 18.1, "mean_born_charges_e": {"Ga": 3.03, "In": 3.42, "O": -2.08, "Sn": 4.04}}, "run_times": ["r²SCAN+rVV10 relaxation, perturbation theory with a field and Allen–Feldman sums in our DFT code (98 atoms): 1,420 s on 16 vCPUs (Intel Xeon)."]}